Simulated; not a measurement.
{"formula": "Y6Bi3SbTe2", "space_group": "C2/m", "property": "plasma frequency and Fermi velocity", "method": {"name": "r²SCAN+rVV10", "program": "The DFT code and BoltzTraP2 26.3.1", "known_error": "In our tests on 28 metals, its plasma frequencies missed the measured ones by 13% in the median and were mostly too high, most of all in the magnets Fe and FeSn, at 1.7 and 2.6 times the measured."}, "notes": ["BoltzTraP2 interpolated the bands from 1171 irreducible k-points. The sums over the Fermi surface are at 300 K, without spin–orbit coupling. The plasma frequency is Drude's, unscreened. All electrons are taken to have one mean free path λ, which isn't calculated. Correlations that make electrons heavier are left out."], "values": {"plasma_frequency_eV": 3.75, "rms_fermi_velocity_1e5_m_per_s": 7.32, "resistivity_times_mean_free_path_1e-16_ohm_m2": 26.1, "lowest_plasma_frequency_eV": 3.68, "highest_plasma_frequency_eV": 3.82, "resistivity_times_mean_free_path_along_best_axis_1e-16_ohm_m2": 25.2, "resistivity_times_mean_free_path_along_worst_axis_1e-16_ohm_m2": 27.5}, "structure": {"cell": {"a": 19.189, "b": 4.405, "c": 8.796, "beta": 103.2}, "sites": [["Y", "4i", 0.164, 0, 0.5788], ["Y", "4i", 0.1649, 0, 0.0857], ["Y", "4i", 0.4986, 0, 0.7445], ["Bi", "2a", 0, 0, 0], ["Bi", "4i", 0.3315, 0, 0.6667], ["Sb", "2c", 0, 0, 0.5], ["Te", "4i", 0.3328, 0, 0.1655]], "relaxed_in": "r²SCAN+rVV10", "starting_structure": "a calculated one from the Alexandria database"}, "ground_state": {"method": "r²SCAN+rVV10", "program": "dft", "energy_above_hull_meV_per_atom": 6, "magnetic_order": "none"}, "notes_on_the_results": {"notes": ["The plasma frequency is 3.82 eV along b, 3.75 at 11° from the normal to the ab plane and 3.68 at 11° from a, with a root mean square of 3.75. On their own k-mesh, these sums have 0.30 states per eV and atom at the Fermi level.", "The resistivity times λ is 25.2 × 10⁻¹⁶ Ω m² along b, 25.9 at 6° from the normal to the ab plane and 27.5 at 6° from a, with a harmonic mean of 26.1."]}, "run_times": {"this_property": ["r²SCAN+rVV10 single point with band energies, 7 runs (12 atoms, 144 k-points): from 20 s (bands at 69 k-points) to 85 s (bands at 1,171 k-points) on 16 vCPUs, summing to 5.5 min.", "BoltzTraP2, band interpolation and Boltzmann transport, 4 runs (12 atoms, 5 bands): from 3 s (69 irreducible k-points) to 6 s (1,171 irreducible k-points) on 4 vCPUs (Intel Xeon), summing to 18 s.", "Together these used 89 vCPU-minutes."]}}